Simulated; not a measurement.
{"formula": "MgMnF6", "space_group": "P-31c", "property": "relaxed structure and formation energy", "method": {"name": "r²SCAN+U (U = 1.7 eV on Mn)", "program": "dft", "known_error": "On oxides and halides with a U in our tests, it missed measured formation enthalpies by 0.03 eV per atom and volumes by 1% on average. Its competing phases and elements may have used any of our builds. Put on one zero, their energies agreed within 0.13 meV per atom in nine of ten, but about one magnetic run in fifty ended in another state."}, "notes": ["A learned potential took the relaxation's first steps, and DFT finished it. No distortion of lower symmetry was looked for, except any that an order of spins or orbitals brings, so the crystal may be unstable against one.", "The hull is built from a list of measured and predicted phases of these elements, in the same method. Most of those were relaxed by a learned potential and then loosely by DFT, which in a few left the potential's cell as it was.", "The energies of the metals with a U, and of O₂, F₂ and Cl₂, each have a shift that is fitted to measured formation enthalpies.", "In our tests on fluorides of Cr and Co, the method favoured the metal's higher valence by about 0.2 eV per metal atom, which bears on the energy above the hull.", "The formation energy is relative to hcp Mg, Mn's fitted energy and F₂'s fitted energy.", "In our tests on five chlorides and bromides, the gap in r²SCAN with a U was up to 1.5 eV too narrow. We have tested no fluoride, whose gap may be several eV too narrow.", "r²SCAN+U can choose the wrong magnetic order, or give one to a crystal that really has none."], "caution": "Some of these results are doubtful; see the notes after them.", "structure": {"cell": {"a": 4.82, "c": 8.969}, "sites": [["Mg", "2c", "1/3", "2/3", 0.25], ["Mn", "2b", 0, 0, 0], ["F", "12i", 0.0226, 0.3165, 0.1172]], "relaxed_in": "r²SCAN+U (U = 1.7 eV on Mn)", "before_relaxation": {"source": "a calculated one from the Alexandria database", "space_group": "P-31c", "cell": {"a": 4.934, "c": 9.128}, "sites": [["Mg", "2c", "1/3", "2/3", 0.25], ["Mn", "2b", 0, 0, 0], ["F", "12i", 0.0284, 0.3178, 0.1173]]}}, "values": {"formation_energy_eV_per_atom": -3.038, "energy_above_hull_meV_per_atom": 12, "band_gap_eV": 3.73, "gap_is_direct": false, "least_direct_gap_eV": 3.76, "density_g_per_cm3": 3.56, "volume_Å3_per_atom": 11.28, "magnetic_order": "antiferromagnetic", "kind_of_order_is_decided_in_this_method": false, "net_moment_μB_per_formula_unit": 0.0, "dimensions_of_bonding": 3, "is_polar": false, "nearest_neighbours_Å": {"Mn–F": 1.81, "Mg–F": 2.0}, "neighbours": {"Mg": "6 F at 2.00 Å [MgF₆ octahedron, angles 86 to 99°]", "Mn": "6 F at 1.81 Å [MnF₆ octahedron]", "F": "1 Mn at 1.81 Å and 1 Mg at 2.00 Å"}, "shortest_distances_of_other_pairs_Å": {"Mg–Mn": 3.57}, "lowest_mixture_of_other_formulas": [{"formula": "MnF4", "space_group": "I4_1/a", "share_of_atoms": 0.625, "formation_energy_eV_per_atom": -2.434, "structure_is_from": "the Materials Project"}, {"formula": "MgF2", "space_group": "P4_2/mnm", "share_of_atoms": 0.375, "formation_energy_eV_per_atom": -3.849, "structure_is_from": "the Materials Project"}], "energy_above_that_mixture_meV_per_atom": -73}, "measured": ["Measured on MgMnF6 (LiSbF6 type, R-3): density 3.39 g/cm³ (X-ray density)."], "notes_on_the_results": {"notes": ["The lowest orders that were compared lie within 1 meV per magnetic atom of each other, so in this method the crystal would order only below about 10 K, if at all, unless other pairs of spins couple more strongly.", "Through its 6 F, Mg shares corners with 6 Mn. Through its 6 F, Mn shares corners with 6 Mg.", "The crystal lies 12 meV per atom above another structure of this formula, one from the Materials Project in space group R-3. That structure has a formation energy of −3.050 eV per atom and 11.6 Å³ per atom, and is listed with 8 atoms in its primitive cell. On its own mesh of k-points, that structure's gap is 3.6 eV in r²SCAN+U (a full calculation may find another magnetic order, and a gap that differs by about 1 eV).", "The magnetic order is undecided, since the lowest states are too close to rank with confidence.", "The gap depends on the order: in r²SCAN+U and on the same k-points, another state, with a net moment of 3.0 μB per formula unit, has a gap that is 0.30 eV narrower.", "Occupations of the d shells' natural orbitals, out of 1 for each spin, with U = 1.7 eV on Mn: Mn, majority 0.99 × 3, 0.39 × 2 and minority 0.29 × 2, 0.14, 0.13 × 2.", "The band gap is indirect, from L to M. The least direct gap lies at L."]}, "run_times": {"relaxation_and_ground_state": ["The learned potential PET-OMat, first guess at the structure, which DFT may not use (16 atoms): 12 s on 4 vCPUs (AMD EPYC).", "r²SCAN+U single point, 6 runs (16 atoms, spin-polarised): from 7 s (75 k-points, light settings) to 13 s (96 k-points, light settings) on 4 vCPUs (AMD EPYC), summing to 61 s.", "r²SCAN+U single point, 7 runs (spin-polarised): from 7 s (16 atoms, 320 k-points) to 20 s (64 atoms, 24 k-points, light settings) on 16 vCPUs (AMD EPYC), summing to 75 s.", "r²SCAN+U relaxation (16 atoms, 75 k-points, spin-polarised, 7 steps): 10 s on 16 vCPUs (AMD EPYC).", "r²SCAN+U single point (16 atoms, 75 k-points, light settings): 10 s on 4 vCPUs (AMD EPYC).", "r²SCAN+U single point with band energies, 2 runs (16 atoms, 320 k-points, spin-polarised): 13 s (bands at 101 k-points) and 19 s (bands at 84 k-points) on 16 vCPUs (AMD EPYC).", "Together these used 37 vCPU-minutes."]}}